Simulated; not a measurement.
{"formula": "ZnB4O7", "space_group": "Cmcm", "property": "elastic stiffness", "method": {"name": "r²SCAN, from the stresses under strains of about 1% with the atoms relaxed, at 0 K", "program": "dft", "known_error": "In our tests of r²SCAN on semiconductors and insulators without moments, the bulk modulus was typically 6% from the measured one (167 crystals), and the shear modulus 4%, mostly too high (57)."}, "notes": ["The constants are the independent ones, in Voigt's notation, with x along a and y in the plane of a and b.", "The first three moduli are a polycrystal's, as Hill's means of Reuss's and Voigt's bounds, and they give the sound speeds and the Debye temperature. The hydrostatic bulk modulus is a single crystal's, in the limit of zero pressure. The minimum conductivity is Cahill's estimate of what vibrations alone would carry in the same solid fully disordered, at high temperature, and isn't the crystal's.", "An elastically stable crystal can still have unstable vibrations.", "The remaining notes are on the crystal's structure and ground state.", "A real form can lie above another if it is made at high pressure or temperature. DFT can also misrank two forms, as r²SCAN puts rutile above anatase, and hcp Co above bcc.", "The gap in r²SCAN is typically 20 to 30% too narrow, by our tests."], "structure": {"cell": {"a": 10.813, "b": 6.482, "c": 5.163}, "sites": [["Zn", "4c", 0, 0.2336, 0.25], ["B", "8e", 0.2976, 0, 0], ["B", "8g", 0.1174, 0.8079, 0.25], ["O", "4c", 0, 0.9218, 0.25], ["O", "8g", 0.2203, 0.9759, 0.25], ["O", "16h", 0.1279, 0.317, 0.5219]], "relaxed_in": "r²SCAN", "starting_structure": "a calculated one from the Materials Project"}, "values": {"bulk_modulus_GPa": 237, "shear_modulus_GPa": 137, "young_modulus_GPa": 346, "poisson_ratio": 0.26, "elastically_stable": true, "elastic_constants_GPa": {"C11": 465, "C12": 167, "C13": 134, "C22": 378, "C23": 121, "C33": 462, "C44": 165, "C55": 114, "C66": 123}, "density_g_per_cm3": 4.05, "hydrostatic_bulk_modulus_GPa": 236, "bulk_modulus_bounds_GPa": [236, 239], "shear_modulus_bounds_GPa": [135, 139], "universal_anisotropy_index": 0.15, "bulk_over_shear_modulus": 1.73, "young_moduli_along_x_y_z_GPa": [377, 305, 407], "linear_compressibilities_along_x_y_z_per_TPa": [1.14, 1.7, 1.39], "longitudinal_sound_speed_km_per_s": 10.2, "transverse_sound_speed_km_per_s": 5.83, "mean_sound_speed_km_per_s": 6.47, "debye_temperature_K": 983, "minimum_lattice_thermal_conductivity_W_per_m_K": 3.2}, "ground_state": {"method": "r²SCAN", "program": "dft", "energy_above_hull_meV_per_atom": 22, "magnetic_order": "none"}, "notes_on_the_results": {"notes": ["The remaining notes are on the crystal's structure and ground state.", "The crystal lies 22 meV per atom above another structure of this formula, one from the Materials Project in space group Pbca."]}, "run_times": {"this_property": ["r²SCAN relaxation in a fixed cell for the elastic constants, 7 runs (24 atoms, 96 k-points): from 7 s (3 steps) to 52 s (7 steps) on 16 vCPUs, summing to 2.8 min."]}}